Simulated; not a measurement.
{"formula": "Zn2Si2SbAs3", "space_group": "C2", "property": "band gap", "method": {"name": "HSE06, without phonons or spin–orbit coupling, but for the values that name the coupling", "program": "dft", "known_error": "In our tests on 150 semiconductors to which it gave 1 to 4 eV, HSE06 missed the measured gap by 0.3 eV on average, and was up to about 1 eV too narrow in ionic ones."}, "notes": ["The change that spin–orbit coupling makes to the gap is from HSE06 made self-consistent with it.", "In our tests on 16 gaps under 4 eV, HSE06 with the coupling was 0.2 eV narrower than measured on average, and it can be 1 eV narrower in an ionic crystal."], "structure": {"cell": {"a": 12.499, "b": 5.71, "c": 5.738, "beta": 116.67}, "sites": [["Zn", "4c", 0.1306, 0, 0.8673], ["Si", "4c", 0.1291, 0.5257, 0.3907], ["Sb", "2a", 0, 0.2703, 0], ["As", "2b", 0, 0.7552, 0.5], ["As", "4c", 0.2499, 0.2658, 0.7359]], "relaxed_in": "r²SCAN", "starting_structure": "a calculated one, made by putting other elements into a structure from the Materials Project or the Crystallography Open Database and relaxing it with the learned potential PET-OMat"}, "values": {"band_gap_eV": 1.38, "gap_type": "direct", "valence_top_at": "Γ", "conduction_bottom_at": "Γ", "least_direct_gap_eV": 1.38, "band_gap_with_spin_orbit_eV": 1.28, "least_direct_gap_with_spin_orbit_eV": 1.28}, "ground_state": {"method": "r²SCAN", "program": "dft", "energy_above_hull_meV_per_atom": 32, "band_gap_eV": 1.03, "band_gap_with_spin_orbit_eV": 0.94, "magnetic_order": "none"}, "run_times": {"this_property": ["HSE06 single point with band energies (8 atoms, 75 k-points, bands at 2 k-points): 3.7 min on 16 vCPUs (Intel Xeon).", "HSE06 single point (8 atoms, 3×3×3 k-mesh): 43 s on 16 vCPUs (AMD EPYC).", "HSE06+SOC single point (8 atoms, 3×3×3 k-mesh): 1.8 min on 16 vCPUs (AMD EPYC).", "Together these used 1.7 vCPU-hours."]}}